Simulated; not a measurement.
{"formula": "Li2AgNp3S8", "space_group": "R3m", "property": "relaxed structure and formation energy", "method": {"name": "r²SCAN", "program": "dft", "known_error": "On compounds of Pa to Cm in our tests, with or without rVV10, it missed over 50 measured formation enthalpies by 0.07 to 0.08 eV per atom and 147 volumes by 2.2% on average."}, "notes": ["A learned potential took the relaxation's first steps, and DFT finished it. No distortion of lower symmetry was looked for, except any that an order of spins or orbitals brings, so the crystal may be unstable against one.", "The values with spin–orbit coupling rest on a further run, with no atom moved and the spins started along c. All the others leave it out. With Pa to Cm we haven't tested the coupling's effect on the formation energy against measurement, and it can differ much between functionals and between programs.", "The hull is built from a list of measured and predicted phases of these elements, in the same method. Most of those were relaxed by a learned potential and then loosely by DFT, which in a few left the potential's cell as it was.", "In our tests the cohesive energies of 22 transition metals missed by 0.4 eV per atom on average, and a compound carries its elements' errors in proportion.", "In our tests the cohesive energies of Th to Cm missed by up to 1 eV per atom.", "A label such as Li1 counts that element's sites, in the structure's order.", "The formation energy is relative to bcc Li, fcc Ag, α-Np and orthorhombic S₈.", "Our list of phases has no other structure of this formula, so none was compared.", "A partly filled 5f shell has several states in r²SCAN, and a calculation can end in one that is up to 0.1 eV per atom above the lowest, with another gap and another ranking of the magnetic orders.", "The moments on neptunium are the spins alone, without the orbital moment, which opposes the spin and is usually as large or larger. The real moments on neptunium, and their order, may be quite different, or they may vanish.", "Neptunium has no stable isotope, so this crystal is radioactive.", "r²SCAN can choose the wrong magnetic order, or give one to a crystal that really has none."], "caution": "Some of these results are doubtful; see the notes after them.", "values": {"formation_energy_eV_per_atom": -1.497, "energy_above_hull_meV_per_atom": 65, "cohesive_energy_eV_per_atom": 4.55, "band_gap_eV": 0.41, "gap_is_direct": false, "least_direct_gap_eV": 0.51, "density_g_per_cm3": 5.36, "volume_Å3_per_atom": 24.11, "magnetic_order": "ferromagnetic", "kind_of_order_is_decided_in_this_method": false, "net_moment_μB_per_formula_unit": 8.0, "formation_energy_with_spin_orbit_eV_per_atom": -1.498, "band_gap_with_spin_orbit_eV": 0.39, "dimensions_of_bonding": 3, "is_polar": true, "nearest_neighbours_Å": {"Li–S": 2.55, "Ag–S": 2.56, "Np–S": 2.65}, "neighbours": {"Li1": "6 S (3 at 2.66 and 3 at 2.70 Å) [LiS₆ octahedron]", "Li2": "4 S (3 at 2.55 and 1 at 2.60 Å) [LiS₄ tetrahedron, angles 103 to 115°]", "Ag": "4 S (3 at 2.56 and 1 at 2.62 Å) [AgS₄ tetrahedron, angles 103 to 115°]", "Np": "6 S (4 at 2.65 and 2 at 2.73 Å) [NpS₆ octahedron, angles 83 to 97°]", "S1": "1 Li at 2.60 Å and 3 Np at 2.73 Å", "S2": "1 Ag at 2.62 Å and 3 Np at 2.73 Å", "S3": "2 Li at 2.55 and 2.66 Å and 2 Np at 2.65 Å", "S4": "1 Ag at 2.56 Å, 2 Np at 2.65 Å and 1 Li at 2.70 Å"}, "shortest_distances_of_other_pairs_Å": {"Li–Np": 3.77, "Li–Ag": 3.99}, "lowest_mixture_of_other_formulas": [{"formula": "Li2NpS3", "space_group": "Cmmm", "share_of_atoms": 0.429, "formation_energy_eV_per_atom": -1.715, "structure_is_from": "our own calculations"}, {"formula": "NpS3", "space_group": "P2_1/m", "share_of_atoms": 0.25, "formation_energy_eV_per_atom": -1.451, "structure_is_by_analogy": true}, {"formula": "Np3S5", "space_group": "Pnma", "share_of_atoms": 0.214, "formation_energy_eV_per_atom": -2.105, "structure_is_from": "the Materials Project"}, {"formula": "Ag2S", "space_group": "Cmcm", "share_of_atoms": 0.107, "formation_energy_eV_per_atom": -0.125, "structure_is_from": "the Materials Project"}], "energy_above_that_mixture_meV_per_atom": 65}, "structure": {"cell": {"a": 8.029, "c": 18.14}, "sites": [["Li", "3a", 0, 0, 0], ["Li", "3a", 0, 0, 0.3877], ["Ag", "3a", 0, 0, 0.6077], ["Np", "9b", 0.167, 0.833, 0.8311], ["S", "3a", 0, 0, 0.2445], ["S", "3a", 0, 0, 0.7522], ["S", "9b", 0.1546, 0.8454, 0.0861], ["S", "9b", 0.1792, 0.8208, 0.5759]], "relaxed_in": "r²SCAN", "before_relaxation": {"source": "a calculated one from the Alexandria database", "space_group": "R3m", "cell": {"a": 7.982, "c": 18.249}, "sites": [["Li", "3a", 0, 0, 0], ["Li", "3a", 0, 0, 0.3858], ["Ag", "3a", 0, 0, 0.6116], ["Np", "9b", 0.1672, 0.8328, 0.831], ["S", "3a", 0, 0, 0.2429], ["S", "3a", 0, 0, 0.7542], ["S", "9b", 0.1548, 0.8452, 0.0868], ["S", "9b", 0.1792, 0.8208, 0.575]]}}, "notes_on_the_results": {"notes": ["Through its 6 S, Li1 shares edges with 6 Np, and corners with 3 Li (Li–S–Li 131°) and 3 Ag. Through its 4 S, Li2 shares corners with 3 Li (Li–S–Li 131°) and 9 Np. Through its 4 S, Ag shares corners with 3 Li and 9 Np. Through its 6 S, Np shares edges with 2 Li and 4 Np, and corners with 3 Li and 3 Ag.", "The magnetic order is undecided, since an order that lay near or below parallel spins in rougher runs has no final run on this structure.", "A distortion to a lower symmetry strains the crystal by up to 0.7% and shifts atoms by up to 0.07 Å, which is averaged out in the structure that is given. Before that averaging, 1/3 of Np has 6 S (4 at 2.61 and 2 at 2.71 Å) and 2/3 has 6 S at 2.65 to 2.74 Å.", "The band gap is indirect, from the zone-boundary point k = (0, 0.5, 1) to a point near k = (0.37, 0.19, 0.48). Both edges of the gap belong to the majority spin. The least direct gap within one spin lies at a point near k = (0.36, 0.25, 0.42). r²SCAN puts the filled 5f levels of neptunium too high and the empty ones too low, so the real gap may be much wider than r²SCAN's. Here k is in the reciprocal axes of the conventional cell.", "Spin–orbit coupling changes the gap by at most a third, and on average narrows the direct gaps by under a third of the least one, so the bands are taken not to be inverted by it."]}, "run_times": {"relaxation_and_ground_state": ["The learned potential PET-OMat, first guess at the structure, which DFT may not use (14 atoms): 6 s on 4 vCPUs (AMD EPYC).", "r²SCAN single point, 4 runs (14 atoms): from 48 s (98 k-points, light settings) to 5.8 min (128 k-points, spin-polarised, light settings) on 4 vCPUs (Intel Xeon), summing to 11 min.", "r²SCAN single point, 13 runs (spin-polarised): from 1.7 min (28 atoms, 49 k-points, light settings) to 33 min (28 atoms, 60 k-points) on 16 vCPUs, summing to 2.6 h.", "r²SCAN relaxation (14 atoms, 5×5×5 k-mesh, spin-polarised, 7 steps): 2.7 min on 16 vCPUs (Intel Xeon).", "r²SCAN relaxation, 4 runs (28 atoms, spin-polarised): from 26 min (60 k-points, 6 steps) to 74 min (36 k-points, 11 steps) on 32 vCPUs, summing to 2.9 h.", "r²SCAN single point, with its SCF unconverged (28 atoms, 64 k-points, spin-polarised, light settings): 11 min on 16 vCPUs (Intel Xeon).", "r²SCAN relaxation, with its SCF unconverged, 4 runs (28 atoms, spin-polarised): from 3.5 min to 10 min (both of those: 36 k-points) on 16 vCPUs, summing to 24 min.", "r²SCAN single point with band energies, 4 runs (14 atoms, spin-polarised): from 4.6 min (36 k-points, bands at 18 k-points) to 18 min (5×5×5 k-mesh, bands at 30 k-points) on 16 vCPUs, summing to 44 min.", "r²SCAN+SOC single point with band energies, 2 runs (14 atoms, 36 k-points): 30 min (bands at 18 k-points) and 57 min (with a search for the band edges over many further k-points) on 16 vCPUs (Intel Xeon).", "Together these used 181 vCPU-hours."]}}